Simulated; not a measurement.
{"formula": "Sc2Cr2C3", "space_group": "C2/m", "property": "magnetic ground state among collinear orders", "method": {"name": "r²SCAN", "program": "dft", "known_error": "On metals of V to Ni other than oxides and halides in our tests, it told rightly whether a magnet has a net moment or is an antiferromagnet in 82 of 96, made strong magnets' net moments 14% too large on average, and gave moments to 13 of 22 that have no magnetic order. Its competing phases and elements may have used any of our builds. Put on one zero, their energies agreed within 0.13 meV per atom in nine of ten, but about one magnetic run in fifty ended in another state."}, "notes": ["The moments are spins alone, and a site's is that within a sphere whose radius is about 0.4 of its atom's shortest bond.", "r²SCAN puts the magnetic metals Cr, Fe and Co too low in energy beside many of their compounds, so one that has been made can seem unstable, most of all where that element is among its competing phases.", "Plain r²SCAN's moments in the antiferromagnetic metals that we tested were about right where the measured ones are large, but 1 to 2 μB too high where those are about 2 μB or less. Plain r²SCAN also gives moments, small or large, to many metals that have no magnetic order."], "caution": "Some of these results are doubtful; see the notes after them.", "values": {"magnetic_order": "antiferromagnetic", "kind_of_order_is_decided_in_this_method": false, "net_moment_μB_per_formula_unit": 0.0, "site_moments_μB": {"Cr": [0.41, -0.41]}, "list_of_orders": [{"order": "parallel spins (0.1 μB on Cr)", "energy_meV_per_magnetic_atom": 0}, {"order": "the ground state's order (spins opposed in all of the Cr–Cr pairs at 2.59 Å and all at 3.74 Å)", "energy_meV_per_magnetic_atom": 0.4}, {"order": "spins opposed in all of the Cr–Cr pairs at 2.59 Å and none at 3.74 Å (0.2 μB on Cr)", "energy_meV_per_magnetic_atom": 0.6}, {"order": "no moments", "energy_meV_per_magnetic_atom": 1.2}]}, "structure": {"cell": {"a": 10.368, "b": 3.165, "c": 5.273, "beta": 108.33}, "sites": [["Sc", "4i", 0.386, 0, 0.6867], ["Cr", "4i", 0.1508, 0, 0.8767], ["C", "2a", 0, 0, 0], ["C", "4i", 0.2773, 0, 0.2453]], "relaxed_in": "r²SCAN", "starting_structure": "a calculated one, made by putting other elements into a structure from the Materials Project or the Crystallography Open Database and relaxing it with the learned potential PET-OMat"}, "ground_state": {"method": "r²SCAN", "program": "dft", "energy_above_hull_meV_per_atom": 29}, "notes_on_the_results": {"notes": ["By their coarse meshes of k-points, the list's energies can be several meV off.", "The crystal lies 29 meV per atom above another structure of this formula, one built by analogy with a form of Sc₂V₂C₃, in space group C2/m too but with its atoms arranged differently.", "The magnetic order is undecided, since the lowest states are too close to rank with confidence. The values are for one of them. Spins are opposed in all of the Cr–Cr pairs at 2.60 Å and in none at 3.17 Å. The spins form alternating (100) layers, 1.9 to 3.0 Å apart. DFT often gives a metal weak moments that the real one lacks, so this one's may not be real.", "This is the lowest state found from 18 collinear starts. The list's distances and energies, per Cr, are from rougher runs with fewer k-points, on the structure relaxed from parallel spins. With the full k-points, and relaxed only where that promised a gain, this state lies within 0.1 meV per Cr of parallel spins."]}}